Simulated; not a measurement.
{"formula": "Sr3B6O11F2", "space_group": "P2_1", "property": "point defect", "of": {"defect": "O vacancy", "site": ["O", "2a", 0.3075, 0.0237, 0.692]}, "method": {"name": "r²SCAN supercell at one k-point, searched from several starting structures in PBEsol, corrected for its size, and set against HSE06's band edges", "program": "VASP 6.6.1, with our DFT code for the band edges and the permittivity, and pydefect 0.10.1 for the correction", "known_error": "Seven anion vacancies' levels were 0.6 eV from measured ones on average; formation energies were 0.5 eV off for Schottky and Frenkel pairs, nearly all in halides, and a like calculation of neutral oxygen vacancies was 0.8 eV off."}, "notes": ["The remaining notes are on the crystal's structure and ground state.", "The gap in r²SCAN is typically 20 to 30% too narrow, by our tests."], "caution": "Some of these results are doubtful; see the notes after them.", "values": {"host_band_gap_eV": 7.24, "stable_charges": [2, 0], "further_charges_may_be_stable": true, "transition_levels": [{"charges": "+2/0", "above_valence_band_eV": 3.58, "below_conduction_band_eV": 3.66}], "formation_energy_with_fermi_level_at_valence_band_top_eV": {"+2": -5.39, "+1": -1.46, "0": 1.77}, "formation_energy_with_fermi_level_in_mid_gap_eV": 1.77, "growth_for_these_energies": {"favours_the_defect": "most", "chemical_potentials_from_elements_at_0_K_eV": {"O": -4.38}, "in_equilibrium_with": ["solid SrF₂ from the Materials Project", "solid SrB₂O₄ (structure by analogy)", "solid SrB₆ from the Materials Project"]}, "opposite_growth": {"chemical_potentials_from_elements_at_0_K_eV": {"O": -1.1}, "in_equilibrium_with": ["O₂ gas at 1000 K and 1 bar"], "adds_to_formation_energy_eV": 3.28}, "capture_of_a_carrier": {"charge_before": 1, "captures": "hole", "zero_phonon_line_eV": 3.93, "relaxation_energy_eV": 2.49, "mean_phonon_energy_meV": 94, "huang_rhys_factor": 26.5, "classical_barrier_to_nonradiative_capture_eV": 0.21, "emission_peak_if_radiative_eV": 1.44, "emission_width_at_300_K_eV": 1.17}}, "structure": {"cell": {"a": 6.386, "b": 8.251, "c": 9.391, "beta": 101.55}, "sites": [["Sr", "2a", 0.0192, 0, 0.2369], ["Sr", "2a", 0.4354, 0.6391, 0.4683], ["Sr", "2a", 0.4536, 0.1555, 0.9474], ["B", "2a", 0.0094, 0.3154, 0.4439], ["B", "2a", 0.0698, 0.6382, 0.1436], ["B", "2a", 0.1044, 0.8607, 0.9369], ["B", "2a", 0.1078, 0.0988, 0.6272], ["B", "2a", 0.27, 0.3782, 0.2101], ["B", "2a", 0.3289, 0.8543, 0.7334], ["O", "2a", 0.0135, 0.1935, 0.7277], ["O", "2a", 0.0518, 0.4772, 0.4487], ["O", "2a", 0.0779, 0.0367, 0.9571], ["O", "2a", 0.0881, 0.292, 0.1628], ["O", "2a", 0.136, 0.7843, 0.079], ["O", "2a", 0.1622, 0.2111, 0.5148], ["O", "2a", 0.1809, 0.7518, 0.6281], ["O", "2a", 0.2726, 0.5435, 0.2003], ["O", "2a", 0.2959, 0.8265, 0.8785], ["O", "2a", 0.3075, 0.0237, 0.692], ["O", "2a", 0.4518, 0.295, 0.2727], ["F", "2a", 0.3357, 0.4404, 0.9021], ["F", "2a", 0.3722, 0.9209, 0.3884]], "relaxed_in": "r²SCAN", "starting_structure": "a measured one from the Crystallography Open Database"}, "ground_state": {"method": "r²SCAN", "program": "our DFT code", "energy_above_hull_meV_per_atom": 0, "magnetic_order": "none"}, "notes_on_the_results": {"notes": ["Charges from +2 to 0 were calculated, in a supercell of 88 atoms whose images lie 10.2 Å apart. There, at one mean-value k-point, away from Γ, VASP relaxed nine defect structures with PBEsol, and then, with r²SCAN, the best at each charge that the defect held. A relaxation stops, often at its first step in the second functional, once it is predicted to gain under 4 meV more in the first or 8 meV in the second, and that gain is counted. One that runs out of steps may have up to 50 meV left. The size correction (after Kumagai and Oba) uses a static permittivity of 7.3 to 8.6 by axis. Of three sites it is on the one that is lowest at a charge of +2, by 0.06 and 0.88 eV in PBEsol. Its other charges were started only there, and on another site its levels may differ. Of the eleven sites that O has, only three were calculated.", "Aligned by the mean electrostatic potential, HSE06's valence-band top lies 0.88 eV below r²SCAN's, and its conduction-band bottom 0.27 eV above r²SCAN's, whose gap is 6.10 eV with the supercell's settings. Unless it is said below, a deep level stays put while those edges move, so its depth changes by that edge's shift.", "The level (+2/0) takes more than one electron at once (negative U), and there the charge +1 lies 0.35 eV higher.", "At a charge of +2, its 2 nearest B (at first 1.44 Å away) move about 0.4 Å outwards. At a charge of 0, its 2 nearest B (at first 1.44 Å away) move about 0.25 Å inwards.", "At a charge of +1 the defect can capture a hole from the valence-band top, which frees 3.93 eV. The atoms then move, by 3.1 amu^½ Å in mass-weighted distance, and give 2.49 eV to phonons, so the emission peaks at 1.44 eV. Of that relaxation, 0.49 eV is the correction for the cell's size, mostly for the ions' polarisation beyond it. The motion and its forces are only those within the cell. By the forces that set off that motion, the phonons' mean energy is 94 meV, and so the Huang–Rhys factor is 26. That makes the band 1.14 eV wide at half its height in the cold, and 1.17 eV at 300 K. The two states' parabolas cross 0.21 eV up, which is the classical barrier to capture without light. Any error in HSE06's gap passes into these energies. This capture is at the level (+2/+1), 3.93 eV above the valence-band top and 3.31 eV below the conduction-band bottom. That isn't among the levels above, since the state at a charge of +1 misses being stable by 0.35 eV where it comes nearest. In that state, with one unpaired electron and 50% of the atoms' spin on two B, its 2 nearest B (at first 1.44 Å away) move about 0.05 Å outwards. Stiff modes rule the phonons' mean energy, so the Huang–Rhys factor is a lower bound. The hole is taken from its band's edge, though by this method it first traps itself in this crystal, by 1.10 eV, which would lower the zero-phonon line by as much. In our tests in GaN, this method's emission peaks were 0.15 to 0.9 eV too low.", "No run was made at a negative charge, since the search stops where PBEsol shows no level of the defect's own for more electrons, so such a state isn't ruled out.", "With the Fermi level at the conduction-band bottom, F on O's site and a distant vacancy of F together cost 1.1 eV less, so there this vacancy may turn into such a pair.", "F₂ and O₂ are taken as no richer than at 1000 K and 1 bar, and all else is at 0 K. With the Fermi level less than 2.69 eV above the valence-band top its energy is below zero, so it would form until it had pushed the Fermi level back.", "HSE06 often makes so wide a gap too narrow, by a few tenths of an eV or, in the widest, by over 2 eV, so levels may lie further from one edge or both than is given, and one just inside the true gap may be missed. The edges' error also passes into the formation energies of charged states, and of those with a shallow or localised carrier."]}, "run_times": {"this_property": ["Our DFT code, r²SCAN single point (44 atoms, 24 k-points): 37 s on 4 vCPUs (Intel Xeon 6975P-C).", "Our DFT code, HSE06 single point (44 atoms, 12 k-points): 64 s on 16 vCPUs (AMD EPYC).", "Our DFT code, r²SCAN single point with band energies (44 atoms, 36 k-points, bands at 4 k-points): 10 s on 16 vCPUs (AMD EPYC).", "Our DFT code, r²SCAN DFPT Γ-point phonons, permittivity and Born charges with their ground state (44 atoms, 24 k-points, further k-points of its own for the field's response): 3.6 min on 16 vCPUs (AMD EPYC).", "pydefect, finite-size charge corrections, 10 runs: 1 to 3 s each on 4 vCPUs, summing to 18 s.", "Its runs, timed or not, include those on the perfect crystal, and any on an element, but not those behind its hull of competing phases."]}}